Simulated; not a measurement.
{"formula": "Sc2Fe3Sn", "space_group": "P6_3/mmc", "property": "relaxed structure and formation energy", "method": {"name": "r²SCAN", "program": "dft", "known_error": "On magnetic metals in our tests, it missed measured formation enthalpies by 0.08 eV per atom and volumes by 2% on average. Its competing phases and elements may have used any of our builds. Put on one zero, their energies agreed within 0.13 meV per atom in nine of ten, but about one magnetic run in fifty ended in another state."}, "notes": ["A learned potential took the relaxation's first steps, and DFT finished it. No distortion of lower symmetry was looked for, except any that an order of spins or orbitals brings, so the crystal may be unstable against one.", "The values with spin–orbit coupling rest on a further run, with no atom moved and the spins started along c. All the others leave it out.", "The hull is built from a list of measured and predicted phases of these elements, in the same method. Most of those were relaxed by a learned potential and then loosely by DFT, which in a few left the potential's cell as it was.", "In our tests the cohesive energies of 22 transition metals missed by 0.4 eV per atom on average, and a compound carries its elements' errors in proportion.", "The states at the Fermi level are averaged over about 0.1 eV.", "The formation energy is relative to hcp Sc (ferromagnetic in r²SCAN, unlike the real metal; the moments lower that metal by about 40 meV per Sc atom), ferromagnetic bcc Fe and grey Sn.", "Our list of phases has no other structure of this formula, so none was compared.", "r²SCAN puts the magnetic metals Cr, Fe and Co too low in energy beside many of their compounds, so one that has been made can seem unstable, most of all where that element is among its competing phases. In our tests, the formation energies of CoSb, Co₂P, Zr₂Co, HfCo₂, FeGe, FeSi and Cr₃Si lay about 0.1 to 0.2 eV per atom above measured ones, but those of Pt's alloys with Cr or Fe (CrPt₃, FePt, FePt₃ and Fe₃Pt) lay about as far below. r²SCAN puts grey tin, the reference for Sn, about 0.1 eV per atom too far below white tin, the metal (against the real difference in Mehl et al., arXiv:2010.07168). So a metal's formation energy can be about 0.1 eV too high for each Sn atom, as our fit to measured intermetallics also finds, with a wide scatter. That changes its energy above the hull only where elemental Sn is a competing phase.", "r²SCAN can give a metal moments that are too large, or that the real one lacks, and can choose the wrong order."], "structure": {"cell": {"a": 5.181, "c": 8.512}, "sites": [["Sc", "4f", "1/3", "2/3", 0.0654], ["Fe", "6h", 0.8212, 0.6424, 0.25], ["Sn", "2a", 0, 0, 0]], "relaxed_in": "r²SCAN", "before_relaxation": {"source": "a calculated one from the Alexandria database", "space_group": "P6_3/mmc", "cell": {"a": 5.184, "c": 8.307}, "sites": [["Sc", "4f", "1/3", "2/3", 0.0656], ["Fe", "6h", 0.8175, 0.635, 0.25], ["Sn", "2a", 0, 0, 0]]}}, "values": {"formation_energy_eV_per_atom": -0.27, "energy_above_hull_meV_per_atom": 93, "cohesive_energy_eV_per_atom": 4.49, "band_gap_eV": 0.0, "states_at_fermi_level_per_eV_per_atom": 0.35, "unenhanced_sommerfeld_coefficient_mJ_per_K2_per_mol_of_atoms": 0.83, "density_g_per_cm3": 6.31, "volume_Å3_per_atom": 16.49, "magnetic_order": "antiferromagnetic", "kind_of_order_is_decided_in_this_method": true, "net_moment_μB_per_formula_unit": 0.0, "formation_energy_with_spin_orbit_eV_per_atom": -0.27, "band_gap_with_spin_orbit_eV": 0.0, "states_at_fermi_level_with_spin_orbit_per_eV_per_atom": 0.36, "dimensions_of_bonding": 3, "is_polar": false, "nearest_neighbours_Å": {"Fe–Fe": 2.4, "Fe–Sn": 2.67, "Sc–Fe": 3.02}, "neighbours": {"Sc": "9 Fe (3 at 3.02 and 6 at 3.03 Å), 3 Sn at 3.04 Å and 4 Sc (1 at 3.14 and 3 at 3.19 Å)", "Fe": "4 Fe (2 at 2.40 and 2 at 2.78 Å), 2 Sn at 2.67 Å and 6 Sc (2 at 3.02 and 4 at 3.03 Å) [icosahedron]", "Sn": "6 Fe at 2.67 Å and 6 Sc at 3.04 Å [icosahedron]"}, "lowest_mixture_of_other_formulas": [{"formula": "Sc5Sn3", "space_group": "P6_3/mcm", "share_of_atoms": 0.444, "formation_energy_eV_per_atom": -0.753, "structure_is_from": "the Materials Project"}, {"formula": "Fe", "share_of_atoms": 0.287}, {"formula": "Sc6Fe23", "space_group": "Fm-3m", "share_of_atoms": 0.269, "formation_energy_eV_per_atom": -0.105, "structure_is_by_analogy": true}], "energy_above_that_mixture_meV_per_atom": 93}, "notes_on_the_results": {"notes": ["The relaxed crystal is itself among the listed phases, one built by analogy with a form of Sc₂Fe₃Si."]}, "run_times": {"relaxation_and_ground_state": ["The learned potential PET-OMat, first guess at the structure, which DFT may not use (12 atoms): 7 s on 4 vCPUs (AMD EPYC).", "r²SCAN single point, 2 runs (12 atoms, spin-polarised): 20 s (75 k-points) and 34 s (196 k-points, light settings) on 4 vCPUs (AMD EPYC).", "r²SCAN relaxation, 3 runs (12 atoms, 245 k-points, spin-polarised): from 16 s to 32 s (both of those: 6 steps) on 16 vCPUs (AMD EPYC), summing to 72 s.", "r²SCAN single point, 9 runs (12 atoms, light settings): from 9 s (196 k-points) to 46 s (196 k-points, spin-polarised) on 4 vCPUs (AMD EPYC), summing to 4.6 min.", "r²SCAN single point, 8 runs (spin-polarised): from 9 s (24 atoms, 98 k-points, light settings) to 26 s (24 atoms, 96 k-points, light settings) on 16 vCPUs (AMD EPYC), summing to 2.3 min.", "r²SCAN single point with band energies (12 atoms, 600 k-points, bands at 125 k-points, spin-polarised): 33 s on 16 vCPUs (AMD EPYC).", "r²SCAN single point with density of states (12 atoms, 144 k-points, 1,152-point k-mesh for the density of states, spin-polarised): 17 s on 16 vCPUs (AMD EPYC).", "r²SCAN+SOC single point with density of states (12 atoms, 144 k-points, 1,152-point k-mesh for the density of states): 63 s on 16 vCPUs (AMD EPYC).", "Together these used 1.8 vCPU-hours."]}}